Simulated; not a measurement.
{"formula": "PdPt2Sn6", "space_group": "P-3m1", "property": "optical response and colour of a metal", "method": {"name": "r²SCAN", "program": "dft", "known_error": "In our tests on 21 metals, its reflectance near 633 nm missed the measured one by 4 percentage points in the median, but by 19 to 28 in copper, TiN and AuAl₂, and in an earlier test by 38 in VN."}, "notes": ["The spectrum is that of independent particles, without local fields or spin–orbit coupling. The free electrons' damping isn't calculated, but taken as 0.1 eV. The transitions between bands are smeared by 0.1 eV, and their lifetimes, which would smooth peaks and dips, are left out.", "A reflectance is a flat surface's at normal incidence, and the colour is that of its mirror reflection in daylight. They and ε are means over polarisations. The film is free-standing and has that mean ε, and the sunlight is AM1.5G. The sphere is far smaller than the wavelength, and a value for a range is a mean over photon energy. The dip is the lowest clear local minimum from 390 to 750 nm, and its place is only rough.", "The lowest plasmon is taken as the first energy at which ε₁ rises through zero with an ε₂ under 2, or under 5 if that zero is sharp. The strongest peak of energy loss can lie far higher. Over 8 eV ε₁ often grazes zero, so the plasmon can be many eV wide, and another zero could have counted. Its energy hasn't been tested against measurement."], "structure": {"cell": {"a": 4.585, "c": 11.208}, "sites": [["Pd", "1a", 0, 0, 0], ["Pt", "2d", "1/3", "2/3", 0.336], ["Sn", "2c", 0, 0, 0.2492], ["Sn", "2d", "1/3", "2/3", 0.0825], ["Sn", "2d", "1/3", "2/3", 0.5843]], "relaxed_in": "r²SCAN", "starting_structure": "a guess, made by putting other elements into another crystal's structure, and relaxing or resizing it with learned potentials"}, "values": {"unscreened_plasma_energy_of_free_electrons_eV": 5.73, "least_unscreened_plasma_energy_over_polarisations_eV": 5.41, "polarisation_of_plasmon_and_onset": "none, as they are those of the mean ε", "lowest_plasmon_eV": 13.73, "interband_onset_eV": null, "reflectance_percent": {"450 nm": 64, "550 nm": 63, "633 nm": 60, "650 nm": 58}, "permittivity_at_633_nm": {"ε1": 0.89, "ε2": 31}, "dip_in_reflectance": {"wavelength_nm": 400, "reflectance_percent": 53}, "interband_ε2": {"0.5 eV": 48, "0.75 eV": 37, "1 eV": 28, "1.25 eV": 18, "1.5 eV": 18, "2 eV": 30, "3 eV": 12, "5 eV": 7.5}, "colour_CIELAB": {"L*": 83, "a*": -2, "b*": 0, "C*": 2}, "sunlight_absorbed_by_an_opaque_piece_percent": 36, "daylight_through_a_10_nm_film_percent": 16, "width_of_hyperbolic_range_eV": 0.0, "absorption_of_a_small_sphere_in_water_um2_per_um3": {"400 to 700 nm": 14, "700 to 1350 nm": 5.8}, "mean_interband_ε2_from_800_to_2500_nm": 28}, "ground_state": {"method": "r²SCAN", "program": "dft", "energy_above_hull_meV_per_atom": 1, "magnetic_order": "none"}, "notes_on_the_results": {"notes": ["The free electrons' plasma energy is 5.73 eV (5.9 across c and 5.4 along c). The mean ε₁ first rises through zero at 1.49 eV, but with an ε₂ of 19 that is too damped to count as a plasmon. The lowest zero that is sharp, or has little loss, is the plasmon at 13.73 eV.", "Up to 8 eV, the mean ε₂ of the transitions between bands has local peaks of 30 at 2.0 eV and 9.8 at 5.6 eV. It is already over 1 at 0.3 eV, the lowest energy that is looked at, so no onset is given. A clear window, in which it stays under 1 just above the plasmon, is looked for only where the plasmon lies under 5 eV.", "At 633 nm, by axis, ε is 1.4 + 30i across c and −0.12 + 32i along c. Depending on the polarisation, it reflects 59% across c and 61% along c, a contrast of 2 points.", "Between 0.5 and 5 eV, a small sphere of it in water absorbs with its most prominent peak at 1.45 eV, where its cross-section for each volume is 8.1 μm² per μm³ and ε is −1.1 + 19i for the polarisation that absorbs most. By 5 eV that cross-section has risen further, to 63. The sphere's plasmon needs ε₁ near −3.5 and a small ε₂."]}, "run_times": {"this_property": ["r²SCAN single point with independent-particle optics (9 atoms, 400 k-points, 143 bands, k·p interpolation between the k-points): 2.0 min on 4 vCPUs (AMD EPYC)."]}}